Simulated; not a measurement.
{"formula": "Ba4Ag6F19", "space_group": "I23", "property": "relaxed structure and formation energy", "method": {"name": "r²SCAN", "program": "dft", "known_error": "On oxides and halides in our tests, it missed measured formation enthalpies by 0.07 eV per atom and volumes by 1% on average. Its competing phases and elements may have used any of our builds. Put on one zero, their energies agreed within 0.13 meV per atom in nine of ten, but about one magnetic run in fifty ended in another state."}, "notes": ["A learned potential took the relaxation's first steps, and DFT finished it. No distortion of lower symmetry was looked for, except any that an order of spins or orbitals brings, so the crystal may be unstable against one.", "The hull is built from a list of measured and predicted phases of these elements, in the same method. Most of those were relaxed by a learned potential and then loosely by DFT, which in a few left the potential's cell as it was.", "In our tests the cohesive energies of 22 transition metals missed by 0.4 eV per atom on average, and a compound carries its elements' errors in proportion.", "The states at the Fermi level are averaged over about 0.1 eV.", "A label such as F1 counts that element's sites, in the structure's order.", "The formation energy is relative to fcc Ag, bcc Ba and F₂ molecules.", "Our list of phases has no other structure of this formula, so none was compared.", "Without a U, r²SCAN can turn an insulating oxide or halide with moments into a metal.", "r²SCAN can give a metal moments that are too large, or that the real one lacks, and can choose the wrong order."], "structure": {"cell": {"a": 9.724}, "sites": [["Ag", "12e", 0.1732, 0.5, 0], ["Ba", "8c", 0.1588, 0.1588, 0.1588], ["F", "2a", 0, 0, 0], ["F", "12d", 0.3259, 0, 0], ["F", "24f", 0.0591, 0.2937, 0.6931]], "relaxed_in": "r²SCAN", "before_relaxation": {"source": "a calculated one from the Alexandria database", "space_group": "I23", "cell": {"a": 9.928}, "sites": [["Ag", "12e", 0.167, 0.5, 0], ["Ba", "8c", 0.1585, 0.1585, 0.1585], ["F", "2a", 0, 0, 0], ["F", "12d", 0.3197, 0, 0], ["F", "24f", 0.0594, 0.295, 0.6875]]}}, "values": {"formation_energy_eV_per_atom": -2.475, "energy_above_hull_meV_per_atom": 31, "cohesive_energy_eV_per_atom": 3.93, "band_gap_eV": 0.0, "states_at_fermi_level_per_eV_per_atom": 0.23, "unenhanced_sommerfeld_coefficient_mJ_per_K2_per_mol_of_atoms": 0.55, "density_g_per_cm3": 5.63, "volume_Å3_per_atom": 15.85, "magnetic_order": "ferromagnetic", "kind_of_order_is_decided_in_this_method": true, "net_moment_μB_per_formula_unit": 5.0, "dimensions_of_bonding": 3, "is_polar": false, "nearest_neighbours_Å": {"Ag–F": 2.1, "Ba–F": 2.67}, "neighbours": {"Ag": "6 F (2 at 2.10, 2 at 2.29 and 2 at 2.39 Å)", "Ba": "10 F at 2.67 to 2.88 Å", "F1": "4 Ba at 2.67 Å", "F2": "2 Ag at 2.39 Å (90° apart) and 2 Ba at 2.72 Å", "F3": "2 Ag at 2.10 and 2.29 Å (110° apart) and 2 Ba at 2.80 and 2.88 Å"}, "shortest_distances_of_other_pairs_Å": {"Ag–Ag": 3.37, "Ag–Ba": 3.66}, "lowest_mixture_of_other_formulas": [{"formula": "BaAgF4", "space_group": "I4/mcm", "share_of_atoms": 0.828, "formation_energy_eV_per_atom": -2.764, "structure_is_from": "OQMD"}, {"formula": "Ag3F4", "space_group": "I-42d", "share_of_atoms": 0.121, "formation_energy_eV_per_atom": -1.241, "structure_is_by_analogy": true}, {"formula": "AgF2", "space_group": "Pbca", "share_of_atoms": 0.052, "formation_energy_eV_per_atom": -1.328, "structure_is_from": "the Materials Project"}], "energy_above_that_mixture_meV_per_atom": 31}, "notes_on_the_results": {"notes": ["Through its 6 F, Ag shares faces with 2 Ba, edges with 1 Ag and 2 Ba, and corners with 4 Ag (Ag–F–Ag 110°) and 2 Ba. Through its 10 F, Ba shares faces with 3 Ag, edges with 3 Ag and 3 Ba, and corners with 3 Ag and 6 Ba.", "Its Fermi level lies about 0.3 eV above a gap of about 0.4 eV, with 1 electron between them for every 29 atoms."]}, "run_times": {"relaxation_and_ground_state": ["The learned potential PET-MAD, first guess at the structure, which DFT may not use (29 atoms): 15 s on 4 vCPUs (AMD EPYC).", "r²SCAN single point, 2 runs (29 atoms): 30 s (4×4×4 k-mesh, light settings) and 35 s (3×3×3 k-mesh, spin-polarised) on 4 vCPUs (Intel Xeon).", "r²SCAN single point, 11 runs (spin-polarised): from 12 s (29 atoms, 4×4×4 k-mesh, light settings) to 5.5 min (116 atoms, 16 k-points, light settings) on 16 vCPUs (Intel Xeon), summing to 16 min.", "r²SCAN relaxation, 2 runs (spin-polarised): 51 s (29 atoms, 5×5×5 k-mesh, 6 steps) and 9.5 min (58 atoms, 108 k-points, 7 steps) on 16 vCPUs (Intel Xeon).", "r²SCAN single point with band energies, 2 runs (29 atoms, 6×6×6 k-mesh, spin-polarised): 31 s (bands at 2 k-points) and 2.1 min (bands at 35 k-points) on 16 vCPUs.", "Together these used 7.7 vCPU-hours."]}}